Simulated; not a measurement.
{"formula": "Tl3CuF6", "space_group": "I4/mmm", "property": "orbital make-up of the electronic states", "method": {"name": "r²SCAN+U (U = 3 eV on Cu), with Löwdin's projections of the states", "program": "our DFT code", "known_error": "In our tests on eleven compounds of Cr to Ni, VASP's U, which acts on other orbitals than our DFT code's, gave the d states 1 to 9 points more of the valence edge, in one made the lowest empty state another band's, and moved the d states' centre up by up to 0.4 eV and the anion's p down by up to 0.6 in the five where those were compared, while another choice of orbitals often changes a share by 10 to 60% of itself."}, "notes": ["Our DFT code projects the states on free atoms' orbitals, made orthogonal by Löwdin's method, and our own script averages over energy, so counts and shares are approximate.", "A shell's centre is the mean energy of the middle 80% of its filled states, over all its element's atoms, and its marks are the means around their 10% and 90% points. Its count includes its share of the bonds, so a formally empty shell has one too.", "What a shell has below the lowest energy that is counted, as in the 2s bands of N, O and F, is left out, so its count can be short.", "Energies are from the valence-band top, and states are counted down to −12 eV, or −17 for Tl 6s. A shell may have gaps between its marks, so its centre is a mean and needn't be a level. Weight in a distant band can pull a mark far out, and the centre too.", "The U lowers the filled states of the shell that it acts on and raises the empty ones, so these figures depend on its size.", "The shares of the highest filled and the lowest empty state are means over any states that are degenerate with them. Those within 0.3 eV can differ, since a flatter band nearby can outweigh that state.", "The rest of the states lies in shells that aren't named, such as most elements' outer s, or in no orbital, as between the atoms. Most metals' empty p shells aren't projected on, so their neighbours' counts and shares take in part of that weight.", "These states are calculated without spin–orbit coupling, which would split Tl 6p.", "The remaining notes are on the crystal's structure and ground state.", "In our tests on five chlorides and bromides, the gap in r²SCAN with a U was up to 1.5 eV too narrow. We have tested no fluoride, whose gap may be several eV too narrow.", "r²SCAN+U can choose the wrong magnetic order, or give one to a crystal that really has none.", "Where Cu is beyond divalent, the gap and the moments can be false: r²SCAN with a U gave both to LaCuO₃, whose films are paramagnetic metals (Wang et al., arXiv:2504.07369, 2025).", "With a U, an order of the d orbitals can distort a crystal far more than it really does."], "caution": "The crystal's structure or ground state is in some doubt; see the notes after the results.", "values": {"filled_shells": {"Tl 6s": {"electrons_per_atom": 1.6, "centre_eV": -4.08, "lower_mark_eV": -6.9, "upper_mark_eV": -1.3}, "Tl 6p": {"electrons_per_atom": 0.5, "centre_eV": -4.96, "lower_mark_eV": -6.6, "upper_mark_eV": -2.9}, "Cu 3d": {"electrons_per_atom": 9.1, "centre_eV": -4.11, "lower_mark_eV": -6.4, "upper_mark_eV": -2.2}, "F 2p": {"electrons_per_atom": 5.6, "centre_eV": -4.42, "lower_mark_eV": -6.4, "upper_mark_eV": -2.9}}, "shares_within_0.3_eV_of_the_valence_band_top_percent": {"Tl 6s": 53, "F 2p": 31, "Cu 3d": 6, "Tl 6p": 4, "the rest": 6}, "shares_within_0.3_eV_of_the_conduction_band_bottom_percent": {"Tl 6s": 49, "F 2p": 35, "Tl 6p": 7, "Cu 3d": 4, "the rest": 5}, "shares_of_the_highest_filled_state_percent": {"Tl 6s": 50, "F 2p": 38, "Tl 6p": 5, "Cu 3d": 4, "the rest": 4}, "shares_of_the_lowest_empty_state_percent": {"Tl 6s": 56, "F 2p": 29, "Tl 6p": 4, "Cu 3d": 2, "the rest": 8}}, "structure": {"cell": {"a": 6.074, "c": 9.023}, "sites": [["Tl", "2a", 0, 0, 0], ["Tl", "4d", 0, 0.5, 0.25], ["Cu", "2b", 0, 0, 0.5], ["F", "4e", 0, 0, 0.2565], ["F", "8h", 0.2755, 0.2755, 0]], "relaxed_in": "r²SCAN+U (U = 3 eV on Cu)", "starting_structure": "a calculated one from the Open Quantum Materials Database"}, "ground_state": {"method": "r²SCAN+U", "program": "our DFT code", "energy_above_hull_meV_per_atom": 79, "magnetic_order": "antiferromagnetic"}, "notes_on_the_results": {"notes": ["The remaining notes are on the crystal's structure and ground state.", "The crystal's relaxation began in space group Fm-3m with 10 atoms in the primitive cell, and didn't keep that symmetry.", "The electrons with a U may settle in several states, and this is the lowest that a search found in this cell."]}, "run_times": {"this_property": ["Our DFT code, r²SCAN+U single point with density of states (20 atoms, 100 k-points, 486-point k-mesh for the density of states, spin-polarised): 54 s on 16 vCPUs (Intel Xeon)."]}}